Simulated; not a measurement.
{"film": "amorphous In–Zn oxide (In:Zn = 1:5)", "defect": "one added H", "method": "Plane-wave PAW DFT in VASP 6.6.1, with the potentials In_d, Ga_d_GW, Zn, O and H, at 450 eV, in a periodic amorphous cell of about 72 metal atoms, made self-consistent at the one k-point (¼, ¼, ¼). Each run begins with a rough one in PBEsol, which in a charged cell gives a BRMIX warning, as it starts from neutral atoms. Every run is a single point at a structure that r²SCAN relaxed in our DFT code, in a cell that a learned potential had quenched. A defect's structure is a minimum from a search about one site. It needn't be the lowest there, nor its charge the stable one. The cell has one defect for about 100 O, and a uniform background cancels any charge. Its O are matched to the perfect film's by the least movement, which also names any vacant site, and a distance from the defect is from the nearest of that site and its H. The O K edge is the absorption of X-rays by one O's 1s electron, in the dipole approximation, as the mean of three polarisations. The cell is made self-consistent, without spin, with a whole 1s electron or half of one taken from that O and from the cell, in the meta-GGA r²SCAN or LAK. With that density held, the empty levels are found at four special k-points. A line's energy is its level, plus the cost in total energy of the whole hole in the same functional, plus one constant for each method, which puts crystalline ZnO's highest peak at 537.6 eV, the median of seven published spectra, which span 1.1 eV. Lines are Gaussians, 1 eV wide at half height, and there are no vibrations or excitations of a second electron. Everything is for 528 to 548 eV. The edge is where the cross-section first reaches 0.25 Mb, the mean energy is weighted by it, and a peak is a maximum that stands out by 3% of the highest. An initial-state shift is the depth of r²SCAN's 1s level with no hole, less the mean in the perfect cell. For that, the levels of the half of the atoms that lie furthest from the defect are aligned with the perfect cell's. The O is the hydroxyl's, or at a vacancy the one within 4 Å whose level the vacancy changes most, up or down. It's compared with the O at the same site of the perfect film. A film's spectrum would be the mean over all its O. The initial-state shifts aren't corrected for the charged defect's periodic images or background. In, Ga and Zn count as bonded to O within 2.65, 2.35 and 2.5 Å, and to H within 2.45, 2.2 and 2.25, and H to O within 1.3.", "film's_making": "The film is modelled by 6 cubic, periodic and stoichiometric cells of 150 atoms, with no surface and no hydrogen of their own. A learned potential cooled each from a melt, at 30 K/ps from 1,900 to 700 K, at no pressure. Most compositions were cooled more slowly, but those like this one then tend to crystallise. 2 more of this film's cells were dropped for beginning to crystallise. r²SCAN relaxed the cells to zero pressure, though a cube keeps a shear stress of about 1 GPa, and aged them: it put a vacancy (neutral, and +2) or a proton at each O, or a hydride beside each metal atom, relaxed, undid that and relaxed again, and kept any form that was over 0.04 eV lower with no O–O or metal–metal bond. A wider search can still find lower ones. A sputtered or ALD film isn't made so, and its structure may differ.", "known_errors": "At three sites in r²SCAN with a whole hole, a 3×3×3 mesh in place of the four k-points changed the cross-section by 1% on average, and moved the edge and peaks by at most 0.1 eV, though a faint peak can come or go. No larger cell was tried, and no second code has repeated a spectrum.", "lab_check": "Six measured peaks of crystalline β-Ga₂O₃, In₂O₃ and Mg(OH)₂ were compared with our nearest ones. On the scale that we had fixed beforehand, from the highest peaks of ZnO and MgO, r²SCAN's with a whole hole were 1.0 eV off on average, or 30% of the peaks' spacing, which misses our bar of 15%. That matched different peaks of MgO, so after seeing the spectra we set the scale here on ZnO alone. On it the miss is 0.5 eV (15%) with a whole hole in either functional, which is no fresh test. Half a hole does as well on the oxides, but gives no separate first peak in the hydroxide. The heights weren't checked, and we found no measured spectrum of a film like these or of a defect.", "series": "O K edges: added H atoms in amorphous In–Zn oxide (In:Zn = 1:5)", "cell": {"name": "cell 5, site 98", "atoms_with_no_defect": "In12 Zn60 O78", "side_Å": 12.18, "film's_density_g/cm³": 5.92}, "charge": "+1", "hydrogen_is": "a hydroxyl", "atoms_within_4_Å_of_the_defect_or_described_below,_by_their_numbers_in_this_cell,_xyz_in_Å": "H 150: 0.00 0.00 0.00; O 125: 0.21 -0.70 0.70; O 120: -0.06 1.21 -0.97; Zn 52: -1.03 -2.10 0.19; Zn 40: 2.38 0.25 0.29; Zn 20: -0.27 0.06 2.45; Zn 65: 0.02 2.57 0.44; O 78: 2.27 -0.36 -1.54; O 138: 0.50 1.92 2.23; O 79: -0.58 -2.29 -1.84; Zn 33: 1.41 -2.21 -1.61; In 3: 1.08 1.11 -2.77; In 11: -1.94 1.79 -1.80; O 89: -2.23 0.31 2.50; O 143: -1.95 2.93 0.31; O 98: -2.97 -1.94 0.14; O 93: 2.17 -2.92 0.10; O 121: 3.03 2.16 0.35; Zn 47: -3.51 -0.42 1.21; O 106: 3.24 -0.60 1.85; Zn 61: -3.40 -0.95 -1.50; O 91: -2.50 0.05 -2.97; O 101: -3.79 0.77 -0.47; Zn 68: -2.35 2.28 2.14", "O": "atom 125", "is": "a hydroxyl's O", "neighbours_(and_how_many_O_each_metal_has)": "Zn at 1.94 Å (4 O), Zn at 1.97 Å (4 O), Zn at 2.40 Å (4 O); H at 1.014 Å", "from_the_defect_Å": 1.01, "in_the_perfect_film": "Zn at 1.92 Å (4 O), Zn at 1.94 Å (4 O), Zn at 2.04 Å (4 O), Zn at 2.11 Å (5 O)", "moved_from_there_Å": 0.56, "initial-state_shift_in_r²SCAN_eV": 0.6, "of_which_the_change_from_the_perfect_film_eV": 0.6, "absorption_in_the_perfect_film": {"cross-section_in_Mb_at_every_0.5_eV_from_528_eV": {"r²SCAN, whole hole": "0.00 0.00 0.00 0.00 0.00 0.01 0.04 0.13 0.26 0.42 0.64 0.88 1.05 1.01 0.93 0.86 0.83 0.83 0.82 0.76 0.69 0.68 0.66 0.58 0.51 0.46 0.42 0.41 0.42 0.41 0.37 0.36 0.38 0.41 0.44 0.45 0.44 0.39 0.35 0.36 0.38", "r²SCAN, half a hole": "0.00 0.00 0.00 0.00 0.01 0.04 0.11 0.19 0.27 0.40 0.60 0.84 1.00 1.01 0.95 0.94 0.95 0.97 1.01 0.96 0.91 0.90 0.84 0.76 0.66 0.57 0.54 0.53 0.53 0.49 0.45 0.45 0.47 0.50 0.52 0.53 0.48 0.43 0.43 0.43 0.39", "LAK, whole hole": "0.00 0.00 0.00 0.00 0.00 0.01 0.06 0.15 0.29 0.46 0.68 0.92 1.04 0.94 0.88 0.84 0.81 0.79 0.76 0.71 0.64 0.65 0.64 0.56 0.49 0.44 0.40 0.40 0.41 0.40 0.36 0.35 0.37 0.40 0.42 0.43 0.43 0.38 0.34 0.36 0.37"}, "peaks_in_eV_(and_Mb)": {"r²SCAN, whole hole": "534.1 (1.06), 545.7 (0.45)", "r²SCAN, half a hole": "534.2 (1.02), 537.0 (1.01), 545.3 (0.54)", "LAK, whole hole": "534.0 (1.04), 545.8 (0.43)"}, "edge_eV": {"r²SCAN, whole hole": 531.98, "r²SCAN, half a hole": 531.9, "LAK, whole hole": 531.88}, "mean_energy_eV": {"r²SCAN, whole hole": 538.64, "r²SCAN, half a hole": 538.84, "LAK, whole hole": 538.57}}, "absorption_with_the_defect": {"cross-section_in_Mb_at_every_0.5_eV_from_528_eV": {"r²SCAN, whole hole": "0.00 0.00 0.00 0.00 0.00 0.00 0.00 0.01 0.02 0.08 0.19 0.35 0.54 0.69 0.76 0.76 0.83 0.88 0.80 0.76 0.77 0.90 1.15 1.44 1.36 1.00 0.78 0.65 0.54 0.46 0.42 0.40 0.37 0.36 0.38 0.38 0.36 0.34 0.31 0.30 0.33", "r²SCAN, half a hole": "0.00 0.00 0.00 0.00 0.00 0.00 0.01 0.02 0.06 0.12 0.20 0.31 0.46 0.61 0.70 0.78 0.84 0.80 0.78 0.76 0.80 0.82 0.81 0.91 1.07 1.20 1.25 1.21 1.07 0.88 0.71 0.58 0.55 0.55 0.52 0.48 0.45 0.40 0.36 0.39 0.46", "LAK, whole hole": "0.00 0.00 0.00 0.00 0.00 0.00 0.00 0.01 0.02 0.08 0.19 0.35 0.53 0.69 0.76 0.75 0.82 0.88 0.80 0.73 0.74 0.86 1.13 1.43 1.37 0.97 0.73 0.62 0.53 0.45 0.42 0.39 0.37 0.35 0.36 0.37 0.36 0.34 0.31 0.30 0.32"}, "peaks_in_eV_(and_Mb)": {"r²SCAN, whole hole": "536.4 (0.88), 539.7 (1.47)", "r²SCAN, half a hole": "536.0 (0.84), 541.0 (1.25)", "LAK, whole hole": "536.4 (0.88), 539.7 (1.47)"}, "edge_eV": {"r²SCAN, whole hole": 533.19, "r²SCAN, half a hole": 533.26, "LAK, whole hole": 533.19}, "mean_energy_eV": {"r²SCAN, whole hole": 539.5, "r²SCAN, half a hole": 540.1, "LAK, whole hole": 539.49}}, "change_from_the_perfect_film_eV": {"edge": {"r²SCAN, whole hole": 1.21, "r²SCAN, half a hole": 1.37, "LAK, whole hole": 1.31}, "mean energy": {"r²SCAN, whole hole": 0.86, "r²SCAN, half a hole": 1.26, "LAK, whole hole": 0.92}}, "run_times": ["r²SCAN ground state, with core levels and field gradients, in VASP, 2 runs (150 to 151 atoms): 323 to 380 s each on 16 vCPUs (AMD EPYC, Intel Xeon).", "r²SCAN single point with a core hole, and its absorption at that density, in VASP, 2 runs (150 to 151 atoms): 1,068 to 1,147 s each on 16 vCPUs (AMD EPYC, Intel Xeon).", "r²SCAN single point with half a core hole, and its absorption at that density, in VASP, 2 runs (150 to 151 atoms): 1,024 to 1,306 s each on 16 vCPUs (AMD EPYC, Intel Xeon).", "LAK single point with a core hole, and its absorption at that density, in VASP, 2 runs (150 to 151 atoms): 1,202 to 1,216 s each on 16 vCPUs (AMD EPYC).", "LAK ground state, with core levels and field gradients, in VASP, 2 runs (150 to 151 atoms): 358 to 424 s each on 16 vCPUs (AMD EPYC, Intel Xeon)."]}